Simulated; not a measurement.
{"formula": "Sr2ZnAsN", "space_group": "P2_1/m", "property": "phonon spectrum", "method": {"name": "harmonic phonons by finite displacements in r²SCAN", "program": "The DFT code for the forces and phonopy 4.13 for the interpolation, with our own scripts for the force constants and sums", "known_error": "In our tests of r²SCAN on insulators without moments, the highest optical frequency at Γ, without any longitudinal shift, was typically 1.3% from the measured one (91 crystals) and the entropy at 298 K 1.2% (62), with nine in ten within about 6 and 4%, but one soft polar mode was 30% too low."}, "notes": ["The force constants are from frozen waves at 8 distinct wavevectors, on a superlattice that is at least 8 Å across.", "The LO–TO splitting is from Born charges and ε∞ found by perturbation theory with r²SCAN.", "The optical frequencies at Γ are without the shift of the longitudinal modes.", "On a superlattice under 10 Å across the displacements may be off by 5% or more, since it has few of the long waves on which they rest.", "The sums over the modes are given whether or not the crystal survives to each temperature, and leave out anharmonicity and thermal expansion.", "An instability between the calculated wavevectors could be missed, as could a weak one to a uniform strain.", "The Debye temperature is that of a Debye spectrum with the same mean frequency, and can lie far from the usual one, which rests on the sound waves.", "The dispersion's lines are in the reciprocal axes of the conventional cell, and run from Γ up to the wave that doubles the primitive cell. A point with * is interpolated, which is least sure for the lowest branches, and can make a real mode imaginary. At ζ = 0 the longitudinal modes have their shift for that direction. On a superlattice under 10 Å across, a low mode with * can be off by half or more, as one was in our test of HfVGe.", "Wavevectors q are in the reciprocal axes of the conventional cell."], "structure": {"cell": {"a": 6.885, "b": 4.024, "c": 8.589, "beta": 108.11}, "sites": [["Sr", "2e", 0.1851, 0.25, 0.3767], ["Sr", "2e", 0.2015, 0.25, 0.9665], ["Zn", "2e", 0.5355, 0.25, 0.751], ["As", "2e", 0.6789, 0.25, 0.3008], ["N", "2e", 0.8265, 0.25, 0.8278]], "relaxed_in": "r²SCAN", "starting_structure": "a calculated one from the Alexandria database"}, "values": {"has_imaginary_modes": false, "highest_frequency_cm-1": 643, "optical_frequencies_at_gamma_cm-1": [68, 78, 89, 97, 100, 101, 107, 115, 115, 118, 125, 134, 138, 141, 145, 176, 178, 204, 208, 226, 236, 266, 273, 307, 312, 579, 600], "highest_longitudinal_frequency_at_gamma_cm-1": 643, "frequencies_at_zone_boundary_cm-1": {"q = (0, 0, 1/2)": [42, 45, 53, 57, 80, 84, 101, 101, 104, 105, 107, 110, 122, 132, 134, 138, 147, 151, 168, 182, 206, 207, 225, 235, 267, 271, 335, 349, 590, 600], "q = (1/2, 0, 1/2)": [50, 51, 60, 74, 87, 91, 95, 96, 99, 106, 114, 114, 124, 127, 130, 143, 151, 152, 163, 175, 206, 207, 227, 236, 267, 273, 317, 318, 616, 620], "q = (1/2, 0, 0)": [57, 60, 62, 65, 75, 84, 95, 99, 99, 101, 115, 118, 127, 128, 129, 141, 144, 153, 168, 175, 206, 207, 228, 237, 268, 271, 300, 324, 620, 623], "q = (1/2, 1/2, 1/2)": [69, 69, 93, 93, 101, 101, 112, 112, 115, 115, 118, 118, 126, 126, 143, 143, 156, 156, 177, 177, 205, 205, 237, 237, 265, 265, 343, 343, 581, 581], "q = (1/2, 1/2, 0)": [70, 70, 92, 92, 100, 100, 106, 106, 113, 113, 118, 118, 137, 137, 142, 142, 152, 152, 179, 179, 207, 207, 237, 237, 262, 262, 343, 343, 581, 581], "q = (0, 1/2, 1/2)": [84, 84, 93, 93, 100, 100, 104, 104, 113, 113, 127, 127, 133, 133, 147, 147, 149, 149, 170, 170, 204, 204, 236, 236, 262, 262, 355, 355, 586, 586], "q = (0, 1/2, 0)": [89, 89, 90, 90, 97, 97, 107, 107, 113, 113, 127, 127, 136, 136, 141, 141, 152, 152, 168, 168, 204, 204, 237, 237, 261, 261, 353, 353, 586, 586]}, "dispersion_cm-1": {"(ζ, 0, 0)": {"ζ = 0": [0, 0, 0, 68, 78, 89, 97, 100, 102, 107, 115, 115, 118, 125, 138, 140, 145, 170, 176, 178, 204, 208, 226, 236, 266, 273, 308, 312, 600, 643], "ζ = 1/4*": [32, 34, 57, 75, 75, 82, 91, 98, 100, 106, 112, 115, 124, 125, 140, 143, 147, 158, 168, 181, 205, 208, 227, 236, 267, 272, 303, 319, 606, 637], "ζ = 1/2": [57, 60, 62, 65, 75, 84, 95, 99, 99, 101, 115, 118, 127, 128, 129, 141, 144, 153, 168, 175, 206, 207, 228, 237, 268, 271, 300, 324, 620, 623]}, "(0, ζ, 0)": {"ζ = 0": [0, 0, 0, 68, 78, 89, 97, 100, 101, 107, 115, 118, 123, 125, 134, 138, 141, 145, 176, 178, 208, 222, 226, 236, 273, 307, 312, 342, 579, 600], "ζ = 1/4*": [53, 64, 79, 89, 89, 91, 99, 107, 113, 115, 117, 118, 122, 129, 141, 143, 150, 150, 167, 169, 208, 211, 233, 234, 280, 284, 319, 353, 580, 594], "ζ = 1/2": [89, 89, 90, 90, 97, 97, 107, 107, 113, 113, 127, 127, 136, 136, 141, 141, 152, 152, 168, 168, 204, 204, 237, 237, 261, 261, 353, 353, 586, 586]}, "(0, 0, ζ)": {"ζ = 0": [0, 0, 0, 68, 78, 89, 97, 100, 101, 107, 115, 118, 125, 130, 135, 138, 145, 152, 177, 178, 204, 208, 226, 236, 266, 273, 312, 366, 589, 600], "ζ = 1/4*": [25, 27, 44, 64, 70, 92, 99, 100, 102, 109, 112, 115, 120, 131, 134, 138, 143, 155, 171, 181, 205, 208, 226, 236, 266, 272, 321, 360, 590, 600], "ζ = 1/2": [42, 45, 53, 57, 80, 84, 101, 101, 104, 105, 107, 110, 122, 132, 134, 138, 147, 151, 168, 182, 206, 207, 225, 235, 267, 271, 335, 349, 590, 600]}}, "density_of_states": {"bin_width_cm-1": 40, "percent_of_modes": [1, 9, 28, 22, 7, 13, 5, 4, 5, 0, 0, 0, 0, 0, 5, 2]}, "mean_frequency_cm-1": 186, "mean_frequency_by_element_cm-1": {"Sr": 123, "Zn": 168, "As": 138, "N": 381}, "debye_temperature_of_the_mean_frequency_K": 357, "widest_gap_cm-1": 211, "branch_groups": [{"branches": 20, "range_cm-1": [0, 182], "kinetic_energy_percent": {"Sr": 58, "As": 23, "Zn": 18}}, {"branches": 4, "range_cm-1": [199, 242], "kinetic_energy_percent": {"Zn": 54, "As": 34}}, {"branches": 4, "range_cm-1": [260, 368], "kinetic_energy_percent": {"N": 93}}, {"branches": 2, "range_cm-1": [579, 643], "kinetic_energy_percent": {"N": 91}}], "zero_point_energy_meV_per_atom": 34.7, "vibrational_free_energy_meV_per_atom": {"50 K": 34, "100 K": 30, "200 K": 11, "298 K": -19, "600 K": -152, "1000 K": -388}, "vibrational_entropy_J_per_K_mol_atoms": {"50 K": 3.6, "100 K": 11.7, "200 K": 24.6, "298 K": 33.4, "600 K": 50.0, "1000 K": 62.6}, "isochoric_heat_capacity_J_per_K_mol_atoms": {"50 K": 7.7, "100 K": 15.6, "200 K": 21.1, "298 K": 22.9, "600 K": 24.4, "1000 K": 24.7}, "isochoric_specific_heat_at_298_K_J_per_g_K": 0.347, "mean_on_site_force_constant_N_per_m": {"Sr": 87, "Zn": 142, "As": 98, "N": 138}, "rms_displacement_along_one_axis_at_298_K_Å": {"Sr": 0.093, "Zn": 0.093, "As": 0.094, "N": 0.095}, "rms_displacement_along_one_axis_at_0_K_Å": {"Sr": 0.042, "Zn": 0.044, "As": 0.044, "N": 0.062}, "rms_displacement_by_axis_at_298_K_Å": {"Sr": {"a": 0.096, "b": 0.091, "c": 0.091}, "Zn": {"a": 0.084, "b": 0.094, "c": 0.103}, "As": {"a": 0.092, "b": 0.081, "c": 0.109}, "N": {"a": 0.086, "b": 0.096, "c": 0.106}}}, "ground_state": {"method": "r²SCAN", "program": "dft", "energy_above_hull_meV_per_atom": 0, "magnetic_order": "none"}, "notes_on_the_results": {"notes": ["The zone's boundary is listed only where a wave doubles the cell. The softest mode there has 49% of its kinetic energy on Sr, 24% on Zn and 22% on As, and moves the atoms mostly along a.", "The remaining notes are on the crystal's structure and ground state.", "At its size, the gap in r²SCAN is typically 20 to 40% too narrow, by our tests, and can be under half the real one."]}, "run_times": {"this_property": ["r²SCAN single point, 21 runs (10 atoms, 128 k-points): 25 to 42 s each on 4 vCPUs (AMD EPYC), summing to 13 min.", "r²SCAN single point, 62 runs (20 atoms): from 11 s to 26 s (both of those: 64 k-points) on 16 vCPUs (AMD EPYC), summing to 20 min.", "r²SCAN DFPT permittivity and Born charges with their ground state (10 atoms, 96 k-points, 624-point k-mesh for the density and further k-points of its own for the field's response): 2.4 min on 16 vCPUs (AMD EPYC).", "phonopy, phonon spectrum and thermal properties from given force constants (10 atoms): 3 s on 4 vCPUs (AMD EPYC).", "phonopy, phonon density of states from given force constants (10 atoms): 2 s on 4 vCPUs (AMD EPYC).", "phonopy, phonon dispersion from given force constants (10 atoms): 2 s on 4 vCPUs (AMD EPYC).", "Together these used 6.8 vCPU-hours."]}}